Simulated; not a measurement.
{"material": "RuAl(110) on MoB₂(01−12) (rhombohedral MoB₂ structure)", "family": "metal films on borides", "design": {"metal": "RuAl(110)", "substrate": "MoB2(01-12)"}, "interface": "RuAl(110) on MoB₂(01−12) (rhombohedral MoB₂ structure)", "metal_structure": "caesium chloride", "model": "A clean film on a clean face, at 0 K. It is strained to a common cell with at least six of its atoms to a layer, and never to a smaller one or a multiple of that, even where the two lattices match, so it usually meets the face at many different sites. The work of adhesion is the work to part them, or twice the metal's surface energy if that is less. The contact angle follows from it by the Young–Dupré equation.", "method": "r²SCAN+rVV10 with PAW at 450 eV, in the DFT code. The learned potential PET-MAD searched for the face's reconstruction and the film's placing, and DFT relaxed the lowest that it found, with the ceramic's lower half held and the film's outer layers rigid. There is no dipole correction. Each material's crystal and surface energy, and an insulator's band edges, were calculated once beforehand, and aren't among this design's timed runs.", "check_against_measurements": {"summary": "The work of adhesion was compared with published wetting, mostly read at second hand (Samsonov 1973, Passerone 2006 and 2007, and others). Nearly all is of liquid drops, whose works were divided by 0.78, the median ratio of the liquids' measured tensions to the calculated surface energies. On 18 pairs, changes were 1.21 J/m² off, against 1.36 for predicting none. All 18 were calculated to wet fully, though 13 were measured at over 90°, perhaps on oxidised faces. Each value is then twice the metal's surface energy, whatever the substrate. With one disputed pair, Cu on TiB₂, the method is no better than predicting no change. The height is unchecked. Those pairs are all on TiB₂, ZrB₂ and HfB₂, so the other borides are unchecked, as are films of Sb, Bi and compounds.", "properties": {"work of adhesion": {"bar": "missed, with an error in a change of 1.21 J/m² where at most 0.45 was allowed, and 55% of signs right where 80% were needed", "least_change_taken_as_resolved": "1.3 J/m²"}}}, "warnings": ["The film is perfectly ordered, and none of its elements is let gather at a face. Its contact angle is only formal."], "caution": "Some of these results are doubtful; see the notes after them.", "work_of_adhesion_J_per_m2": 3.7, "work_to_part_J_per_m2": 3.7, "work_to_part_before_sides_relax_J_per_m2": 5.12, "work_to_part_by_PET_MAD_J_per_m2": 3.08, "given_back_as_sides_relax_J_per_m2": {"film": 1.05, "ceramic": 0.36}, "contact_angle_degrees": 68, "metal_surface_energy_J_per_m2": 2.7, "ceramic_surface_energy_mean_of_both_faces_J_per_m2": 3.27, "first_layer_above_highest_ceramic_atom_angstrom": 1.84, "first_layer_to_nearest_ceramic_atom": {"Al–Mo": {"least_angstrom": 2.43, "mean_angstrom": 2.91, "film_atoms": 7, "film_atoms_near_the_least": 3, "near_means_within_angstrom": 0.35}, "Al–B": {"least_angstrom": 2.32, "mean_angstrom": 2.6, "film_atoms": 7, "film_atoms_near_the_least": 5, "near_means_within_angstrom": 0.35}, "Ru–Mo": {"least_angstrom": 2.42, "mean_angstrom": 2.8, "film_atoms": 7, "film_atoms_near_the_least": 4, "near_means_within_angstrom": 0.35}, "Ru–B": {"least_angstrom": 2.13, "mean_angstrom": 2.48, "film_atoms": 7, "film_atoms_near_the_least": 4, "near_means_within_angstrom": 0.35}}, "in_the_top_angstrom_of_a_cell_of_the_bare_face": "1 Mo and 4 B", "area_angstrom2": 86.2, "film_principal_strains": [0.0553, -0.0687], "angle_as_laid_between_film_shortest_in_plane_bond_and_face_shortest_repeat_degrees": 35.5, "k_mesh": [3, 3, 1], "crystals": ["MoB₂ is indexed in R-3m, with a = 3.010 Å, c = 20.848 Å, as DFT relaxed it. It started from the Materials Project's entry mp-2331, which PET-MAD relaxed first.", "RuAl is indexed in Pm-3m, with a = 2.977 Å, as DFT relaxed it. It started from the Crystallography Open Database's entry 1527371, which PET-MAD relaxed first."], "structure_relaxed_by_PET_MAD": {"cell_angstrom": [[6.019, 7.163, 0.0], [-6.019, 7.163, 0.0], [0.0, 0.0, 28.344]], "elements": ["Mo", "Mo", "Mo", "Mo", "B", "B", "B", "B", "B", "B", "B", "B", "B", "B", "B", "B", "B", "B", "B", "B", "Mo", "Mo", "Mo", "Mo", "Mo", "Mo", "Mo", "Mo", "B", "B", "B", "B", "B", "B", "B", "B", "B", "B", "B", "B", "B", "B", "B", "B", "Mo", "Mo", "Mo", "Mo", "Mo", "Mo", "Mo", "Mo", "B", "B", "B", "B", "B", "B", "B", "B", "B", "B", "B", "B", "B", "B", "B", "B", "Mo", "Mo", "Mo", "Mo", "Mo", "Mo", "Mo", "Mo", "B", "B", "B", "B", "B", "B", "B", "B", "B", "B", "B", "B", "B", "B", "B", "B", "Mo", "Mo", "Mo", "Mo", "Al", "Al", "Al", "Al", "Al", "Al", "Al", "Ru", "Ru", "Ru", "Ru", "Ru", "Ru", "Ru", "Al", "Al", "Al", "Al", "Al", "Al", "Al", "Ru", "Ru", "Ru", "Ru", "Ru", "Ru", "Ru", "Al", "Al", "Al", "Al", "Al", "Al", "Al", "Ru", "Ru", "Ru", "Ru", "Ru", "Ru", "Ru", "Al", "Al", "Al", "Al", "Al", "Al", "Al", "Ru", "Ru", "Ru", "Ru", "Ru", "Ru", "Ru"], "positions_angstrom": [[4.515, 6.334, 5.5], [1.505, 6.334, 5.5], [-4.514, 6.334, 5.5], [-1.504, 6.334, 5.5], [-3.009, 7.989, 5.688], [0.0, 0.826, 5.688], [0.0, 7.989, 5.688], [3.01, 7.989, 5.688], [-1.504, 11.374, 6.178], [1.506, 4.21, 6.178], [1.506, 11.374, 6.178], [-1.504, 4.21, 6.178], [3.01, 4.948, 6.463], [0.001, 4.948, 6.463], [0.001, 12.111, 6.463], [-3.009, 4.948, 6.463], [-1.505, 8.362, 6.361], [-4.514, 8.362, 6.361], [1.505, 8.362, 6.361], [4.515, 8.362, 6.361], [-3.009, 9.948, 7.095], [0.0, 2.784, 7.095], [0.0, 9.948, 7.095], [3.01, 9.948, 7.095], [3.01, 6.914, 7.822], [0.0, 6.914, 7.822], [0.0, 14.077, 7.822], [-3.009, 6.914, 7.822], [-1.505, 8.596, 8.251], [-4.514, 8.596, 8.251], [1.505, 8.596, 8.251], [4.515, 8.596, 8.251], [3.01, 4.78, 8.394], [0.0, 4.78, 8.394], [0.0, 11.944, 8.394], [-3.009, 4.78, 8.394], [4.515, 5.577, 9.05], [1.505, 5.577, 9.05], [-4.514, 5.577, 9.05], [-1.505, 5.577, 9.05], [-3.009, 8.854, 9.107], [0.0, 1.691, 9.107], [0.0, 8.854, 9.107], [3.01, 8.854, 9.107], [-1.505, 10.588, 9.582], [1.505, 3.424, 9.582], [1.505, 10.588, 9.582], [-1.505, 3.424, 9.582], [-1.511, 7.55, 10.373], [-4.518, 7.546, 10.39], [1.503, 7.554, 10.387], [4.526, 7.544, 10.39], [-3.005, 9.264, 10.822], [-0.001, 2.089, 10.828], [-0.004, 9.258, 10.84], [3.012, 9.238, 10.844], [4.523, 5.385, 10.908], [1.51, 5.394, 10.894], [-4.521, 5.374, 10.906], [-1.518, 5.386, 10.887], [3.016, 6.226, 11.596], [-0.016, 6.228, 11.578], [0.008, 13.37, 11.599], [-3.009, 6.202, 11.566], [-1.505, 9.524, 11.685], [1.508, 2.354, 11.66], [1.507, 9.493, 11.696], [-1.505, 2.324, 11.685], [3.007, 4.073, 12.117], [-0.002, 4.063, 12.056], [-0.003, 11.213, 12.127], [-3.012, 4.036, 12.118], [-2.998, 8.188, 12.859], [0.034, 0.999, 12.923], [-0.019, 8.168, 12.895], [3.02, 8.165, 12.944], [-1.532, 9.806, 13.466], [1.527, 2.667, 13.399], [1.507, 9.823, 13.431], [-1.501, 2.632, 13.444], [2.991, 6.026, 13.457], [-0.034, 6.048, 13.424], [0.022, 13.195, 13.512], [-3.005, 6.014, 13.409], [4.533, 6.857, 14.226], [1.476, 6.866, 14.107], [-4.432, 6.806, 14.066], [-1.573, 6.791, 14.063], [-3.035, 10.074, 14.355], [0.013, 2.961, 14.088], [-0.027, 10.053, 14.322], [3.046, 9.994, 14.375], [-1.505, 11.806, 14.442], [1.433, 4.638, 14.453], [1.567, 11.776, 14.469], [-1.471, 4.624, 14.45], [1.954, 20.859, 16.455], [0.198, 16.815, 16.37], [4.509, 20.014, 16.723], [-0.652, 21.896, 16.322], [-2.553, 17.824, 16.571], [-3.281, 22.882, 16.25], [1.087, 26.19, 16.841], [4.013, 22.549, 16.086], [2.603, 18.219, 16.476], [0.47, 14.168, 15.845], [1.428, 23.054, 15.333], [-0.149, 19.332, 16.599], [-0.736, 24.55, 16.424], [-2.742, 20.463, 16.294], [2.827, 23.062, 18.489], [1.157, 18.934, 18.645], [5.392, 22.053, 18.477], [0.322, 24.106, 18.63], [-1.483, 20.043, 18.592], [3.763, 17.949, 18.661], [-4.045, 21.049, 18.536], [3.215, 20.531, 18.634], [1.532, 16.362, 18.53], [-0.187, 26.695, 18.722], [0.66, 21.552, 18.538], [-1.036, 17.396, 18.565], [-1.9, 22.6, 18.478], [2.458, 25.676, 18.714], [1.98, 21.03, 20.738], [0.261, 16.936, 20.738], [4.56, 20.006, 20.738], [-0.599, 22.053, 20.738], [-2.319, 17.96, 20.738], [-3.179, 23.076, 20.738], [1.121, 26.146, 20.738], [4.13, 22.565, 20.738], [2.41, 18.471, 20.738], [0.691, 14.378, 20.738], [1.551, 23.588, 20.738], [-0.169, 19.495, 20.738], [-1.029, 24.611, 20.738], [-2.749, 20.518, 20.738], [2.84, 23.076, 22.844], [1.121, 18.983, 22.844], [5.42, 22.053, 22.844], [0.261, 24.1, 22.844], [-1.459, 20.006, 22.844], [3.7, 17.96, 22.844], [-4.039, 21.03, 22.844], [3.27, 20.518, 22.844], [1.551, 16.425, 22.844], [-0.169, 26.658, 22.844], [0.691, 21.541, 22.844], [-1.029, 17.448, 22.844], [-1.889, 22.565, 22.844], [2.41, 25.635, 22.844]]}, "structure_relaxed_by_DFT": {"cell_angstrom": [[6.019, 7.163, 0.0], [-6.019, 7.163, 0.0], [0.0, 0.0, 28.344]], "elements": ["Mo", "Mo", "Mo", "Mo", "B", "B", "B", "B", "B", "B", "B", "B", "B", "B", "B", "B", "B", "B", "B", "B", "Mo", "Mo", "Mo", "Mo", "Mo", "Mo", "Mo", "Mo", "B", "B", "B", "B", "B", "B", "B", "B", "B", "B", "B", "B", "B", "B", "B", "B", "Mo", "Mo", "Mo", "Mo", "Mo", "Mo", "Mo", "Mo", "B", "B", "B", "B", "B", "B", "B", "B", "B", "B", "B", "B", "B", "B", "B", "B", "Mo", "Mo", "Mo", "Mo", "Mo", "Mo", "Mo", "Mo", "B", "B", "B", "B", "B", "B", "B", "B", "B", "B", "B", "B", "B", "B", "B", "B", "Mo", "Mo", "Mo", "Mo", "Al", "Al", "Al", "Al", "Al", "Al", "Al", "Ru", "Ru", "Ru", "Ru", "Ru", "Ru", "Ru", "Al", "Al", "Al", "Al", "Al", "Al", "Al", "Ru", "Ru", "Ru", "Ru", "Ru", "Ru", "Ru", "Al", "Al", "Al", "Al", "Al", "Al", "Al", "Ru", "Ru", "Ru", "Ru", "Ru", "Ru", "Ru", "Al", "Al", "Al", "Al", "Al", "Al", "Al", "Ru", "Ru", "Ru", "Ru", "Ru", "Ru", "Ru"], "positions_angstrom": [[4.515, 6.334, 5.5], [1.505, 6.334, 5.5], [-4.514, 6.334, 5.5], [-1.504, 6.334, 5.5], [-3.009, 7.989, 5.688], [0.0, 0.826, 5.688], [0.0, 7.989, 5.688], [3.01, 7.989, 5.688], [-1.504, 11.374, 6.178], [1.506, 4.21, 6.178], [1.506, 11.374, 6.178], [-1.504, 4.21, 6.178], [3.01, 4.948, 6.463], [0.001, 4.948, 6.463], [0.001, 12.111, 6.463], [-3.009, 4.948, 6.463], [-1.505, 8.362, 6.361], [-4.514, 8.362, 6.361], [1.505, 8.362, 6.361], [4.515, 8.362, 6.361], [-3.009, 9.948, 7.095], [0.0, 2.784, 7.095], [0.0, 9.948, 7.095], [3.01, 9.948, 7.095], [3.01, 6.914, 7.822], [0.0, 6.914, 7.822], [0.0, 14.077, 7.822], [-3.009, 6.914, 7.822], [-1.505, 8.596, 8.251], [-4.514, 8.596, 8.251], [1.505, 8.596, 8.251], [4.515, 8.596, 8.251], [3.01, 4.78, 8.394], [0.0, 4.78, 8.394], [0.0, 11.944, 8.394], [-3.009, 4.78, 8.394], [4.515, 5.577, 9.05], [1.505, 5.577, 9.05], [-4.514, 5.577, 9.05], [-1.505, 5.577, 9.05], [-3.009, 8.854, 9.107], [0.0, 1.691, 9.107], [0.0, 8.854, 9.107], [3.01, 8.854, 9.107], [-1.505, 10.588, 9.582], [1.505, 3.424, 9.582], [1.505, 10.588, 9.582], [-1.505, 3.424, 9.582], [-1.513, 7.539, 10.379], [-4.518, 7.54, 10.4], [1.503, 7.548, 10.395], [4.529, 7.537, 10.399], [-3.007, 9.263, 10.816], [0.003, 2.096, 10.81], [-0.0, 9.255, 10.823], [3.013, 9.242, 10.829], [4.52, 5.388, 10.889], [1.51, 5.396, 10.893], [-4.518, 5.382, 10.886], [-1.511, 5.391, 10.876], [3.021, 6.193, 11.593], [-0.016, 6.2, 11.563], [0.008, 13.344, 11.567], [-3.009, 6.179, 11.548], [-1.505, 9.517, 11.676], [1.51, 2.357, 11.656], [1.51, 9.499, 11.681], [-1.504, 2.325, 11.669], [3.012, 4.065, 12.129], [0.0, 4.043, 12.049], [0.001, 11.204, 12.107], [-3.014, 4.033, 12.114], [-3.006, 8.19, 12.861], [0.021, 1.017, 12.912], [-0.018, 8.171, 12.879], [3.029, 8.173, 12.921], [-1.535, 9.813, 13.452], [1.533, 2.689, 13.406], [1.515, 9.829, 13.417], [-1.503, 2.668, 13.428], [3.016, 6.015, 13.442], [-0.019, 6.043, 13.401], [0.01, 13.172, 13.422], [-3.009, 6.012, 13.395], [4.554, 6.824, 14.14], [1.487, 6.853, 14.066], [-4.459, 6.797, 14.016], [-1.553, 6.794, 14.032], [-3.019, 10.067, 14.37], [0.013, 2.976, 14.092], [-0.017, 10.047, 14.299], [3.046, 10.016, 14.358], [-1.457, 11.794, 14.438], [1.434, 4.64, 14.483], [1.538, 11.79, 14.452], [-1.478, 4.642, 14.44], [1.896, 20.852, 16.481], [0.171, 16.819, 16.356], [4.49, 20.06, 16.714], [-0.683, 21.916, 16.265], [-2.598, 17.862, 16.547], [-3.354, 22.907, 16.206], [1.089, 26.308, 16.833], [3.964, 22.567, 16.244], [2.628, 18.258, 16.47], [0.411, 14.207, 15.796], [1.426, 23.05, 15.306], [-0.216, 19.35, 16.605], [-0.663, 24.575, 16.424], [-2.771, 20.522, 16.26], [2.796, 23.111, 18.52], [1.153, 19.033, 18.627], [5.374, 22.103, 18.481], [0.302, 24.188, 18.657], [-1.512, 20.137, 18.573], [3.753, 18.048, 18.66], [-4.056, 21.136, 18.522], [3.212, 20.605, 18.632], [1.514, 16.481, 18.553], [-0.197, 26.746, 18.708], [0.609, 21.607, 18.527], [-1.062, 17.457, 18.541], [-1.922, 22.711, 18.405], [2.446, 25.737, 18.699], [1.959, 21.092, 20.709], [0.239, 16.999, 20.709], [4.539, 20.069, 20.709], [-0.621, 22.116, 20.709], [-2.34, 18.022, 20.709], [-3.2, 23.139, 20.709], [1.099, 26.209, 20.709], [4.109, 22.627, 20.709], [2.389, 18.534, 20.709], [0.669, 14.44, 20.709], [1.529, 23.651, 20.709], [-0.191, 19.557, 20.709], [-1.05, 24.674, 20.709], [-2.77, 20.581, 20.709], [2.819, 23.139, 22.814], [1.099, 19.046, 22.814], [5.399, 22.116, 22.814], [0.239, 24.162, 22.814], [-1.48, 20.069, 22.814], [3.679, 18.022, 22.814], [-4.06, 21.092, 22.814], [3.249, 20.581, 22.814], [1.529, 16.487, 22.814], [-0.191, 26.721, 22.814], [0.669, 21.604, 22.814], [-1.05, 17.511, 22.814], [-1.91, 22.627, 22.814], [2.389, 25.697, 22.814]]}, "notes_on_the_results": {"warnings": ["The first layer has been pulled out of shape. For 1 of its 7 Ru, the nearest atom of the film's other layers is 3.49 Å away, against 2.52 Å as it was laid. Parting the film just behind that layer wasn't calculated."]}, "run_times": ["search of a film's placings with PET-MAD (152 atoms): 211 s on 16 vCPUs (AMD EPYC).", "r²SCAN+rVV10 relaxation of a slab, 5 runs (56 to 152 atoms): 58 to 522 s each on 16 vCPUs (AMD EPYC, Intel Xeon)."]}